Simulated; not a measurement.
{"formula": "BaPt4Ge12", "space_group": "Im-3", "property": "surface energy and work function", "of": {"face": "(1 0 0)", "terminations": ["BaGe4, with 4 Ge at 1.29 Å beneath it as cut", "4 Ge, with 4 Pt at 0.89 Å beneath it as cut"]}, "method": {"name": "r²SCAN on a slab", "program": "dft", "known_error": "In our r²SCAN tests, work functions were 0.2 eV too low on average and up to 0.7 (37 faces of 16 crystals), and five elements' mean surface energies within 21% of measurement; compounds' are untested."}, "notes": ["The surface stress is rough: in our test on one face of a metal, it went from 0.8 to 1.9 N/m with the mesh and the thickness.", "The slab's two sides differ, so its energy and stress are their means, and any pair of numbers is in the order of the terminations.", "The slab is bare and stoichiometric. A learned potential (PET-OMat) chose its cut and starting positions, from which r²SCAN relaxed it, with its middle held. A reconstruction may have been missed, and no other thickness was tried.", "The values leave out spin–orbit coupling."], "structure": {"cell": {"a": 8.717}, "sites": [["Ba", "2a", 0, 0, 0], ["Pt", "8c", 0.25, 0.25, 0.25], ["Ge", "24g", 0, 0.1518, 0.3566]], "relaxed_in": "r²SCAN", "starting_structure": "a calculated one from the Materials Project", "slab": {"atoms": 51, "thickness_A": 13.1, "surface_cell": {"a": 8.72, "b": 8.72, "gamma": 90.0}}}, "values": {"mean_surface_energy_J_per_m2": 0.94, "work_function_eV": [3.65, 4.74], "mean_tensile_surface_stress_averaged_over_directions_N_per_m": -0.5, "outer_atoms_move_out_from_slab_middle_A": [{"Ba": -0.14, "Ge": -0.05}, {"Ge": {"least": -0.25, "greatest": -0.14}}]}, "ground_state": {"method": "r²SCAN", "program": "dft", "energy_above_hull_meV_per_atom": 11, "magnetic_order": "none"}, "notes_on_the_results": {"notes": ["The cut breaks 5.3 Ba–Ge (3.38 Å), 5.3 Ge–Ge (2.50 to 2.65 Å) and 5.3 Pt–Ge (2.52 Å) bonds per nm², for the two new faces together.", "Another cut of this face gives 0.94 J/m², as the mean of its two sides.", "Another cut of this face gives 0.93 J/m²."]}, "run_times": {"this_property": ["The learned potential PET-OMat, first guess at the structure, which DFT may not use (17 atoms): 16 s on 4 vCPUs (Intel Xeon).", "The learned potential PET-OMat, screening and relaxations of candidate slabs, 3 runs (at most 112 atoms): from 90 s (1 face) to 3.9 min (7 faces) on 16 vCPUs, summing to 7.4 min.", "r²SCAN relaxation in a fixed cell, 7 runs (cell with vacuum): from 69 s (34 atoms, 25 k-points, 5 steps) to 8.2 min (68 atoms, 15 k-points, 8 steps) on 16 vCPUs (Intel Xeon), summing to 25 min.", "r²SCAN single point, 11 runs: from 77 s (17 atoms, 704 k-points) to 6.0 min (68 atoms, 32 k-points, cell with vacuum) on 16 vCPUs (Intel Xeon), summing to 32 min.", "Together these used 17 vCPU-hours.", "These runs were for 7 cuts of its faces together."]}}